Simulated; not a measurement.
{"formula": "CdH2Se2O8", "space_group": "P2_1/c", "property": "Bader charges", "method": {"name": "r²SCAN, with Bader's analysis of the density", "program": "our DFT code", "known_error": "In our tests on over 100 crystals, our DFT code's and VASP's mean charges of an element differed by 0.01 e in the median, and by about 0.3 e at most, in perchlorates, where our DFT code's match a calculation with all the electrons."}, "notes": ["A Bader charge is not an oxidation state: in a salt it's usually smaller, and in an alloy it also counts how the atoms share the space.", "Our own script averages the atoms' charges, and gives any maximum of the density on a bond between two like atoms of a non-metal or metalloid to those atoms.", "The remaining notes are on the crystal's structure and ground state.", "The gap in r²SCAN is typically 20 to 30% too narrow, by our tests."], "values": {"mean_charges_e": {"Cd": 1.49, "H": 0.66, "Se": 2.99, "O": -1.1}, "mean_basin_volumes_Å3": {"Cd": 14.3, "H": 1.6, "Se": 8.3, "O": 17.0}}, "structure": {"cell": {"a": 7.038, "b": 10.537, "c": 10.18, "beta": 110.2}, "sites": [["Cd", "4e", 0.1323, 0.0278, 0.3041], ["H", "4e", 0.2936, 0.0344, 0.9057], ["H", "4e", 0.3187, 0.7189, 0.6965], ["Se", "4e", 0.1253, 0.1802, 0.9864], ["Se", "4e", 0.3423, 0.5761, 0.1522], ["O", "4e", 0.083, 0.1723, 0.1326], ["O", "4e", 0.0747, 0.6425, 0.6502], ["O", "4e", 0.193, 0.6022, 0.9923], ["O", "4e", 0.2105, 0.5207, 0.2455], ["O", "4e", 0.2205, 0.1842, 0.466], ["O", "4e", 0.3059, 0.0653, 1.0012], ["O", "4e", 0.4354, 0.7222, 0.2201], ["O", "4e", 0.4587, 0.5095, 0.8255]], "relaxed_in": "r²SCAN", "starting_structure": "a calculated one from the Materials Cloud three-dimensional crystals database, as copied in the data set Massive Atomic Diversity"}, "ground_state": {"method": "r²SCAN", "program": "our DFT code", "energy_above_hull_meV_per_atom": 11, "magnetic_order": "none"}, "notes_on_the_results": {"notes": ["The basins leave out 4% of the cell, where the density is under 0.001 electrons per bohr³."]}, "run_times": {"this_property": ["Our DFT code, r²SCAN single point with Bader charges (52 atoms, 60 k-points): 24 s on 16 vCPUs (AMD EPYC)."]}}